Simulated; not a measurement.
{"formula": "Zr6PdGa", "space_group": "Pm-3", "property": "plasma frequency and Fermi velocity", "method": {"name": "r²SCAN", "program": "The DFT code and BoltzTraP2 26.3.1", "known_error": "In our tests on 28 metals, its plasma frequencies missed the measured ones by 13% in the median and were mostly too high, most of all in the magnets Fe and FeSn, at 1.7 and 2.6 times the measured."}, "notes": ["BoltzTraP2 interpolated the bands from 498 irreducible k-points. The sums over the Fermi surface are at 300 K, without spin–orbit coupling. The plasma frequency is Drude's, unscreened. All electrons are taken to have one mean free path λ, which isn't calculated. Correlations that make electrons heavier are left out.", "These are the figures of the magnetic order that is given, and can change much with that order."], "caution": "The crystal's structure or ground state is in some doubt; see the notes after the results.", "values": {"plasma_frequency_eV": 3.37, "rms_fermi_velocity_1e5_m_per_s": 2.77, "resistivity_times_mean_free_path_1e-16_ohm_m2": 13.7, "spin_polarisation_of_current_percent": 2}, "structure": {"cell": {"a": 5.477}, "sites": [["Zr", "6f", 0.2479, 0, 0.5], ["Pd", "1a", 0, 0, 0], ["Ga", "1b", 0.5, 0.5, 0.5]], "relaxed_in": "r²SCAN", "starting_structure": "a calculated one from the Alexandria database"}, "ground_state": {"method": "r²SCAN", "program": "dft", "energy_above_hull_meV_per_atom": 60, "magnetic_order": "ferromagnetic", "kind_of_order_is_decided_in_this_method": false}, "notes_on_the_results": {"notes": ["The mean plasma frequency is 2.41 eV for the majority spin and 2.36 eV for the minority spin, which add in squares. In these sums the two spins have 0.57 and 0.60 states per eV and atom, with root-mean-square velocities of 2.84 and 2.71 × 10⁵ m/s. With one relaxation time, the current's spin polarisation is 2%, in favour of the majority spin.", "The remaining notes are on the crystal's structure and ground state.", "DFT often gives a metal weak moments that the real one lacks, so this one's may not be real."]}, "run_times": {"this_property": ["r²SCAN single point with band energies, 7 runs (8 atoms, 9×9×9 k-mesh, spin-polarised): from 12 s (bands at 195 k-points) to 30 s (bands at 320 k-points) on 16 vCPUs (AMD EPYC), summing to 2.4 min.", "BoltzTraP2, band interpolation and Boltzmann transport, 4 runs (8 atoms): from 4 s (16 bands, 35 irreducible k-points) to 6 s (17 bands, 498 irreducible k-points) on 4 vCPUs (AMD EPYC), summing to 21 s.", "Together these used 40 vCPU-minutes."]}}